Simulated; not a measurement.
{"formula": "PdSe2", "space_group": "Pbca", "property": "surface energy and work function", "of": {"face": "(0 0 1)", "termination": "Se, with Pd at 0.72 Å beneath it as cut"}, "method": {"name": "r²SCAN+rVV10 on a slab", "program": "dft", "known_error": "In our r²SCAN tests, work functions were 0.2 eV too low on average and up to 0.7 (37 faces of 16 crystals), and five elements' mean surface energies within 21% of measurement; compounds' are untested."}, "notes": ["The surface stress is rough: in our test on one face of a metal, it went from 0.8 to 1.9 N/m with the mesh and the thickness.", "Layers, chains or molecules can stay where the learned potential left them, with forces under the limit, so the outer atoms' moves are unsure.", "The cut breaks only long contacts, 11.7 Pd–Se (3.27 Å) per nm², for the two new faces together.", "The slab is bare and stoichiometric. A learned potential (PET-OMat) chose its cut and starting positions, from which r²SCAN+rVV10 relaxed it. A reconstruction may have been missed, and no other thickness was tried.", "The remaining notes are on the crystal's structure and ground state.", "A real form can lie above another if it is made at high pressure or temperature. DFT can also misrank two forms, as r²SCAN puts rutile above anatase, and hcp Co above bcc."], "caution": "Some of these results are doubtful; see the notes after them.", "values": {"surface_energy_J_per_m2": 0.23, "work_function_eV": null, "tensile_surface_stress_averaged_over_directions_N_per_m": 0.5, "outer_atoms_move_out_from_slab_middle_A": {"Se": 0.0}}, "structure": {"cell": {"a": 5.772, "b": 5.898, "c": 7.707}, "sites": [["Pd", "4a", 0, 0, 0], ["Se", "8c", 0.1116, 0.1186, 0.4063]], "relaxed_in": "r²SCAN+rVV10", "starting_structure": "a measured one from the Crystallography Open Database", "slab": {"atoms": 24, "thickness_A": 15.4, "surface_cell": {"a": 5.77, "b": 5.9, "gamma": 90.0}}}, "ground_state": {"method": "r²SCAN+rVV10", "program": "dft", "energy_above_hull_meV_per_atom": 9, "magnetic_order": "none"}, "notes_on_the_results": {"notes": ["The crystal has next to no gap, but the slab has one of 0.44 eV, and its Fermi level is taken at the middle of that. So its levels are unreliable, and aren't given as values.", "The remaining notes are on the crystal's structure and ground state.", "The crystal lies 9 meV per atom above another structure of this formula, one built by analogy with a form of PtSe₂, in space group P-3m1.", "The ground state's bands, in r²SCAN+rVV10, touch or overlap only slightly, and that functional can close a real gap."]}, "run_times": {"this_property": ["The learned potential PET-OMat, first guess at the structure, which DFT may not use (12 atoms): 8 s on 4 vCPUs (AMD EPYC).", "The learned potential PET-OMat, screening and relaxations of candidate slabs (at most 112 atoms, 12 faces): 3.4 min on 16 vCPUs (AMD EPYC).", "r²SCAN+rVV10 relaxation in a fixed cell (24 atoms, 49 k-points, cell with vacuum, 5 steps): 4.9 min on 16 vCPUs (Intel Xeon).", "r²SCAN+rVV10 single point, 2 runs: 34 s (12 atoms, 900 k-points) and 3.0 min (24 atoms, 100 k-points, cell with vacuum) on 16 vCPUs.", "r²SCAN+rVV10 single point with band energies (24 atoms, 100 k-points, bands at 28 k-points, cell with vacuum): 3.1 min on 16 vCPUs (Intel Xeon).", "Together these used 4.0 vCPU-hours."]}}